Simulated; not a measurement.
{"formula": "PbHfBr6", "space_group": "C2/m", "property": "electric field gradients and quadrupole couplings", "method": {"name": "r²SCAN+rVV10", "program": "dft", "known_error": "In our tests on 74 crystals, 83 quadrupole couplings of various elements lay typically 10% from the measured ones, and within 25% four times in five, though small ones can be far off."}, "notes": ["The gradients are for atoms at rest. Vzz is the tensor's principal value of largest size. A coupling is the size of eQVzz/h, for the isotope's tabulated quadrupole moment Q (Stone, IAEA, INDC(NDS)-0833, 2021). A site's number counts its element's sites in the structure's order.", "Spin–orbit coupling is left out, which can move the gradients at and beside Pb and Hf. In our tests it moved some heavy elements' by next to nothing, and Bi's in Bi₂Se₃ by over half.", "We haven't compared a gradient at Pb with measurement, so the known error doesn't cover it.", "The remaining notes are on the crystal's structure and ground state.", "The gap of a halide in r²SCAN+rVV10 is typically 25 to 35% too narrow, by our tests.", "With spin–orbit coupling a gap in r²SCAN+rVV10 is usually too narrow, so it needn't be nearer the real one than the gap without."], "structure": {"cell": {"a": 7.058, "b": 11.395, "c": 6.878, "beta": 106.67}, "sites": [["Pb", "2a", 0, 0, 0], ["Hf", "2d", 0, 0.5, 0.5], ["Br", "4i", 0.2489, 0, 0.7109], ["Br", "8j", 0.205, 0.3354, 0.7339]], "relaxed_in": "r²SCAN+rVV10", "starting_structure": "a calculated one from the Alexandria database"}, "values": {"sites": {"Pb": {"Vzz_1e21_V_per_m2": 14.8, "asymmetry": 0.75}, "Hf": {"Vzz_1e21_V_per_m2": 2.34, "asymmetry": 0.17, "isotope": "177Hf", "quadrupole_coupling_size_MHz": 191, "highest_NQR_line_MHz": 40.7}, "Br1": {"Vzz_1e21_V_per_m2": 25.8, "asymmetry": 0.02, "Vzz_axis": "towards a neighbouring Hf", "isotope": "79Br", "quadrupole_coupling_size_MHz": 193, "highest_NQR_line_MHz": 96.4}, "Br2": {"Vzz_1e21_V_per_m2": -16.1, "asymmetry": 0.41, "Vzz_axis": "at 89° to its shortest bond (to Hf)", "isotope": "79Br", "quadrupole_coupling_size_MHz": 120, "highest_NQR_line_MHz": 61.9}}}, "ground_state": {"method": "r²SCAN+rVV10", "program": "dft", "energy_above_hull_meV_per_atom": 31, "magnetic_order": "none"}, "notes_on_the_results": {"notes": ["By Löwdin's projections, Br1's p orbital along the axis of Vzz holds 1.64 electrons, and the two across it 1.87 each on average; Br2's p orbital along the axis of Vzz holds 1.87 electrons, and the two across it 1.73 each on average. These counts move charge from anions to cations, so they compare only between sites with like neighbours, and to about 0.03 electron. In our tests such counts followed large changes of a gradient, but not always those of about 10%."]}, "run_times": {"this_property": ["r²SCAN+rVV10 single point with electric field gradients (8 atoms, 160 k-points): 34 s on 4 vCPUs (Intel Xeon).", "r²SCAN+rVV10 single point (8 atoms, 160 k-points): 40 s on 4 vCPUs (Intel Xeon).", "Together these used 4.9 vCPU-minutes."]}}